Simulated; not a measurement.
{"formula": "CaNiO(AsO4)", "space_group": "P2_12_12_1", "property": "Bader charges", "method": {"name": "r²SCAN+U (U = 2.4 eV on Ni), with Bader's analysis of the density", "program": "our DFT code", "known_error": "In our tests on over 100 crystals, our DFT code's and VASP's mean charges of an element differed by 0.01 e in the median, and by about 0.3 e at most, in perchlorates, where our DFT code's match a calculation with all the electrons."}, "notes": ["Sites are numbered by element in the order of the structure's list, and are given only where an element's atoms differ by 0.05 e or more.", "A Bader charge is not an oxidation state: in a salt it's usually smaller, and in an alloy it also counts how the atoms share the space.", "Our own script averages the atoms' charges, and gives any maximum of the density on a bond between two like atoms of a non-metal or metalloid to those atoms.", "The remaining notes are on the crystal's structure and ground state.", "In our tests on oxides, the gap in r²SCAN with a U missed measured ones by 0.5 eV on average, and was about as often too wide as too narrow.", "r²SCAN+U can choose the wrong magnetic order, or give one to a crystal that really has none."], "values": {"mean_charges_e": {"Ca": 1.65, "Ni": 1.51, "As": 2.8, "O": -1.19}, "charges_of_unlike_sites_e": {"O1": -1.0, "O2": -1.23, "O3": -1.28, "O4": -1.22, "O5": -1.22}, "mean_basin_volumes_Å3": {"Ca": 12.0, "Ni": 7.6, "As": 7.4, "O": 13.4}}, "structure": {"cell": {"a": 5.77, "b": 7.459, "c": 8.757}, "sites": [["Ca", "4a", 0.0275, 0.1617, 0.1639], ["Ni", "4a", 0.2465, 0.2545, 0.5034], ["As", "4a", 0.0159, 0.5962, 0.7025], ["O", "4a", 0.0016, 0.1274, 0.4232], ["O", "4a", 0.0092, 0.9123, 0.9132], ["O", "4a", 0.0772, 0.7648, 0.5825], ["O", "4a", 0.2429, 0.1209, 0.7072], ["O", "4a", 0.2467, 0.4157, 0.317]], "relaxed_in": "r²SCAN+U (U = 2.4 eV on Ni)", "starting_structure": "a calculated one from the Alexandria database"}, "ground_state": {"method": "r²SCAN+U", "program": "our DFT code", "energy_above_hull_meV_per_atom": 55, "magnetic_order": "ferromagnetic"}, "run_times": {"this_property": ["Our DFT code, r²SCAN+U single point with Bader charges (32 atoms, 128 k-points, spin-polarised): 2.6 min on 16 vCPUs (AMD EPYC)."]}}